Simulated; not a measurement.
{"formula": "Hg2(H4TeO6)(H6TeO6)·2H2O", "space_group": "P-1", "property": "refractive index and optical absorption", "method": {"name": "r²SCAN+rVV10 by independent particles, moved to HSE06's gap, without excitons, local fields, phonons or spin–orbit coupling", "program": "dft", "known_error": "In our tests on 54 crystals with direct gaps over 1.2 eV, it missed the refractive index measured below the gap by 3% on average, while Abbe numbers were about a quarter too high, and absorption near the edge was often only half the measured."}, "notes": ["Local fields would lower the index and the absorption most for light polarised perpendicular to its chains. If p, d or f levels of Hg and Te form a band edge, spin–orbit coupling mixes them, which can shrink the spread between polarisations.", "Coordinates of k are in the reciprocal axes of the conventional cell.", "The remaining notes are on the crystal's structure and ground state.", "The gap in r²SCAN+rVV10 is typically 20 to 30% too narrow, by our tests."], "structure": {"cell": {"a": 6.001, "b": 6.562, "c": 8.736, "alpha": 91.34, "beta": 106.55, "gamma": 95.31}, "sites": [["Hg", "2i", 0.321, 0.0544, 0.4014], ["H", "2i", 0.0783, 0.2606, 0.718], ["H", "2i", 0.1271, 0.7266, 0.7438], ["H", "2i", 0.1916, 0.3565, 1.014], ["H", "2i", 0.283, 0.4984, 0.3356], ["H", "2i", 0.3809, 0.6656, 0.1348], ["H", "2i", 0.4356, 1.0357, 0.0885], ["H", "2i", 0.4683, 0.5151, 0.7938], ["Te", "1a", 0, 0, 0], ["Te", "1g", 0, 0.5, 0.5], ["O", "2i", 0.026, 0.24, 0.6004], ["O", "2i", 0.038, 0.1241, 0.2017], ["O", "2i", 0.1103, 0.2556, 0.9248], ["O", "2i", 0.2133, 0.6352, 0.6926], ["O", "2i", 0.2672, 0.442, 0.4368], ["O", "2i", 0.3217, 0.9162, 0.0695], ["O", "2i", 0.3721, 0.5237, 0.1662]], "relaxed_in": "r²SCAN+rVV10", "starting_structure": "a calculated one from the Materials Project"}, "values": {"refractive_index_at_long_wavelengths": 1.76, "electronic_permittivity": 3.09, "refractive_index_at_589_nm": 1.79, "refractive_index_at_589_nm_by_polarisation": {"at 46° from a": 1.72, "at 45° from b": 1.75, "at 51° from a": 1.91}, "birefringence_at_long_wavelengths": 0.158, "birefringence_at_589_nm": 0.187, "abbe_number": 28, "onset_of_direct_absorption_at_1_per_μm_eV": 4.33, "onset_above_band_gap_eV": 0.05, "onset_of_direct_absorption_at_10_per_μm_eV": 4.53, "direct_absorption_at_589_nm_per_μm": 0, "efficiency_of_an_ideal_solar_cell_0.5_μm_thick_by_direct_absorption_percent": 0.0}, "ground_state": {"method": "r²SCAN+rVV10", "program": "dft", "energy_above_hull_meV_per_atom": 19, "magnetic_order": "none"}, "notes_on_the_results": {"notes": ["Every transition is moved up by 0.80 eV, which makes the least direct gap 4.33 eV, as in HSE06. The band gap in HSE06 is 4.27 eV, and without phonons nothing is absorbed between the two.", "The transition across r²SCAN+rVV10's least direct gap, at the zone-boundary point k = (0.5, 0, 0), is allowed: its Kane energy 2|p|²/m is 1.88 eV, as a mean over polarisations.", "Some polarisation reaches 1 per μm at 4.33 eV, and at 4.58 eV all of them do, a spread of 0.25 eV. The first polarisation lies at 31° from a and the last at 36° from b, 90° apart.", "Up to 11 eV, the mean ε₂, smoothed, has 5 peaks, of which the lowest in energy and the most prominent are 1.8 at 4.7 eV, 2.5 at 6.2 eV, 2.2 at 6.7 eV and 2.0 at 7.5 eV.", "The onsets share the error of HSE06's gap. In our tests on crystals other than halides to which it gave 4 to 6 eV, HSE06 missed 14 measured band gaps by 0.4 eV on average, nearly always too narrow, and 28 edges of absorption by as much, either way."]}, "run_times": {"this_property": ["HSE06 single point with band energies (32 atoms, 18 k-points, bands at 6 k-points): 26 s on 16 vCPUs (AMD EPYC).", "r²SCAN+rVV10 single point with independent-particle optics, 2 runs (32 atoms, 60 k-points): 19 s (1 k-point for the optics, 50 empty bands) and 3.3 min (79 empty bands) on 16 vCPUs (AMD EPYC).", "Together these used 65 vCPU-minutes."]}}